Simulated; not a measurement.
{"formula": "Ga3AlN4", "space_group": "Pm", "property": "electric field gradients and quadrupole couplings", "method": {"name": "r²SCAN", "program": "dft", "known_error": "In our tests on 74 crystals, 83 quadrupole couplings of various elements lay typically 10% from the measured ones, and within 25% four times in five, though small ones can be far off."}, "notes": ["The gradients are for atoms at rest. Vzz is the tensor's principal value of largest size. A coupling is the size of eQVzz/h, for the isotope's tabulated quadrupole moment Q (Stone, IAEA, INDC(NDS)-0833, 2021). A site's number counts its element's sites in the structure's order.", "The remaining notes are on the crystal's structure and ground state.", "The gap in r²SCAN is typically 20 to 30% too narrow, by our tests."], "caution": "Some of these results are doubtful; see the notes after them.", "values": {"sites": {"Ga1": {"Vzz_1e21_V_per_m2": 0.81, "asymmetry": 0.47, "isotope": "69Ga", "quadrupole_coupling_size_MHz": 3.35, "highest_NQR_line_MHz": 1.73}, "Ga2": {"Vzz_1e21_V_per_m2": 0.81, "asymmetry": 0.5, "isotope": "69Ga", "quadrupole_coupling_size_MHz": 3.36, "highest_NQR_line_MHz": 1.75}, "Ga3": {"Vzz_1e21_V_per_m2": 0.71, "asymmetry": 0.53, "isotope": "69Ga", "quadrupole_coupling_size_MHz": 2.92, "highest_NQR_line_MHz": 1.52}, "Al": {"Vzz_1e21_V_per_m2": 0.27, "asymmetry": 0.42, "Vzz_axis": "at 30° to its shortest bond (to N)", "isotope": "27Al", "quadrupole_coupling_size_MHz": 0.951, "highest_NQR_line_MHz": 0.276}, "N1": {"Vzz_1e21_V_per_m2": 1.8, "asymmetry": 1.0, "isotope": "14N", "quadrupole_coupling_size_MHz": 0.892, "highest_NQR_line_MHz": 0.891}, "N2": {"Vzz_1e21_V_per_m2": 0.141, "asymmetry": 0.29, "isotope": "14N", "quadrupole_coupling_size_MHz": 0.07, "highest_NQR_line_MHz": 0.057}, "N3": {"Vzz_1e21_V_per_m2": -1.76, "asymmetry": 0.09, "isotope": "14N", "quadrupole_coupling_size_MHz": 0.871, "highest_NQR_line_MHz": 0.673}, "N4": {"Vzz_1e21_V_per_m2": -1.51, "asymmetry": 0.03, "isotope": "14N", "quadrupole_coupling_size_MHz": 0.746, "highest_NQR_line_MHz": 0.564}}}, "structure": {"cell": {"a": 5.139, "b": 3.163, "c": 5.477, "beta": 90.04}, "sites": [["Ga", "1a", 0, 0, 0], ["Ga", "1a", 0.4993, 0, 0.6653], ["Ga", "1b", 0.0001, 0.5, 0.4964], ["Al", "1b", 0.4987, 0.5, 0.1642], ["N", "1a", 0.3819, 0, 0.0055], ["N", "1a", 0.879, 0, 0.6653], ["N", "1b", 0.3798, 0.5, 0.4909], ["N", "1b", 0.8675, 0.5, 0.1642]], "relaxed_in": "r²SCAN", "starting_structure": "a calculated one from the Materials Project"}, "ground_state": {"method": "r²SCAN", "program": "dft", "energy_above_hull_meV_per_atom": 4, "magnetic_order": "none"}, "notes_on_the_results": {"notes": ["By Löwdin's projections, Al's p orbital along the axis of Vzz holds 0.43 electrons, and the two across it 0.44 each on average. These counts move charge from anions to cations, so they compare only between sites with like neighbours, and to about 0.03 electron. So small an imbalance says little about the gradient.", "Where the asymmetry is near 1, Vzz's sign and axis say little.", "The remaining notes are on the crystal's structure and ground state.", "An estimate puts this formula's other structure higher. It rests on a stored DFT result in the DFT code's r²SCAN."]}, "run_times": {"this_property": ["r²SCAN single point with electric field gradients (8 atoms, 400 k-points): 17 s on 4 vCPUs (Intel Xeon).", "r²SCAN single point (8 atoms, 400 k-points): 26 s on 4 vCPUs (Intel Xeon).", "Together these used 2.9 vCPU-minutes."]}}